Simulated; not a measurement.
{"material": "amorphous Al₇₆Y₁₄Hf₁₀ oxynitride with 44% N", "family": "amorphous high-κ oxides", "design": {"base": "Al", "second": "Hf", "second_percent": 10, "third": "Y", "third_percent": 14, "fourth": null, "fourth_percent": 0, "nitrogen": 44}, "nominal_atomic_percent": {"Al": 33.47, "Hf": 4.4, "N": 24.62, "O": 31.34, "Y": 6.17}, "method": "One cell of this glass, which learned potentials quenched from the melt and DFT then relaxed. One cell's values scatter about the glass's. Springs kept the hot anions from pairing. So fast a quench leaves more disorder than a real glass has, and the composition may really crystallise or unmix. VASP then calculated the cells in r²SCAN+rVV10 at one k-point, without spin. A cell counts as relaxed if no force is over 0.15 eV/Å. A learned potential proposes how the ions follow a strain or a field, and directions in which it slides are pinned. That can leave one cell's modulus a fifth too high. The moduli are Voigt's averages, an upper bound. Neighbours are counted within 1.32 times the cation's usual distance to its three nearest anions, and their means are over the cations. The mean bond length averages each kind of bond's median. The formation energy is from the elements' crystals and molecules, whose runs had their own cutoff and k-meshes, with no correction. The electrons' responses are plain r²SCAN's. The spectrum is of independent electrons on a finer mesh, with the empty bands raised by HSE06's shift. Tauc's line is fitted where α is 30,000 to 200,000 per cm, and no gap is given where it ends well below the cells' lowest transitions. The index is at 633 nm, from ε∞ in a finite field, with that spectrum's dispersion.", "check_against_measurements": {"summary": "Against measurements on dense films and bulk glasses of oxides and oxynitrides, this method's mean error, and its root-mean-square error in a change, were: density 1% low and 5% (45 cases); Young's modulus 18% low and 21% (29 cases); index 1% high and 3% (34 cases); dielectric constant κ 3% low and 37% (76 cases); Tauc gap 13% low and 23% (31 cases, and 1 with no value). Over amorphous materials of all sorts, they were 1% high and 2% for 50 bond lengths, and 1% high and 13% for 53 coordination numbers. No formation energy or thermal conductivity was compared.", "properties": {"density": {"bar": "met", "least_change_taken_as_resolved": "12%"}, "Young's modulus": {"bar": "missed, with an error in a change of 21% (23% among films), against a bar of 11% and 64% for predicting no change", "least_change_taken_as_resolved": "26%"}, "refractive index": {"bar": "missed, with an error in a change of 4.1% among films, against a bar of 3.5% and 19% for predicting no change", "least_change_taken_as_resolved": "7%"}, "dielectric constant κ": {"bar": "missed, with an error in a change of 37% (45% among films), against a bar of 15% and 90% for predicting no change", "least_change_taken_as_resolved": "57%"}, "Tauc gap": {"bar": "missed, with an error in a change of 23%, against a bar of 9% and 39% for predicting no change", "least_change_taken_as_resolved": "26%"}, "mean bond length": {"bar": "missed, with an error in a change of 2.7% among films, against a bar of 2% and 22% for predicting no change", "least_change_taken_as_resolved": "4%"}, "mean coordination number": {"bar": "missed, with an error in a change of 13% (15% among films), against a bar of 10% and 69% for predicting no change", "least_change_taken_as_resolved": "17%"}}}, "atoms_in_the_cell": {"Al": 34, "Hf": 4, "N": 25, "O": 32, "Y": 7}, "density_g_per_cm3": 4.219, "youngs_modulus_gpa": 154.327, "mean_coordination": 4.689, "mean_bond_length_angstrom": 2.004, "formation_energy_ev_per_atom": -2.462, "static_dielectric_constant": 13.035, "refractive_index": 1.987, "tauc_gap_ev": 4.334, "bulk_modulus_gpa": 129.475, "shear_modulus_gpa": 59.295, "electronic_dielectric_constant": 3.817, "hse06_gap_between_levels_at_gamma_ev": 3.98, "failures": [], "structure_from_the_learned_potential": {"cubic_cell_side_angstrom": 10.704, "positions_angstrom": {"Al": [[9.751, 9.618, 8.376], [9.595, 9.604, 2.882], [4.514, 6.953, 6.361], [0.242, 2.259, 6.356], [8.141, 7.183, 10.169], [2.068, 2.948, 1.38], [6.89, 4.106, 10.182], [0.803, 5.012, 4.823], [3.685, 5.457, 3.645], [6.607, 6.303, 4.859], [9.464, 3.84, 8.449], [8.777, 4.257, 5.364], [3.304, 10.177, 2.661], [4.453, 4.247, 9.326], [0.326, 5.152, 0.226], [4.414, 1.528, 7.925], [0.769, 10.141, 4.684], [1.001, 0.219, 1.613], [4.798, 3.77, 1.808], [8.149, 9.918, 0.646], [3.744, 10.074, 10.489], [3.613, 7.426, 8.682], [1.53, 7.416, 2.743], [6.176, 3.328, 4.049], [7.483, 1.348, 9.288], [7.038, 5.503, 7.689], [8.633, 1.33, 4.38], [1.794, 7.108, 5.841], [7.459, 8.144, 2.818], [8.382, 9.229, 5.557], [10.462, 3.499, 2.89], [5.656, 0.334, 5.347], [2.815, 5.695, 0.509], [4.666, 8.29, 3.47]], "Hf": [[5.415, 6.879, 0.488], [9.554, 6.844, 7.741], [8.291, 5.181, 2.328], [0.875, 8.479, 10.372]], "N": [[9.814, 4.292, 1.302], [3.999, 5.995, 9.782], [7.188, 5.74, 0.367], [7.818, 9.819, 2.463], [0.83, 1.756, 0.763], [7.482, 0.85, 0.355], [1.284, 6.781, 0.918], [4.151, 5.607, 1.809], [6.74, 1.558, 4.392], [4.423, 3.856, 4.048], [9.764, 8.021, 9.613], [7.308, 4.771, 4.296], [4.111, 0.935, 6.178], [1.935, 4.184, 10.677], [8.255, 3.038, 9.564], [8.66, 4.888, 7.085], [1.812, 0.297, 3.287], [0.237, 2.839, 8.054], [9.475, 8.637, 6.864], [3.004, 6.373, 7.045], [3.429, 0.401, 9.042], [9.917, 4.786, 4.037], [9.536, 10.387, 4.561], [2.03, 6.225, 4.136], [7.53, 7.064, 8.434]], "O": [[6.058, 4.429, 8.6], [3.094, 8.384, 2.739], [3.674, 2.391, 1.881], [1.692, 8.838, 5.596], [4.79, 6.903, 4.548], [9.377, 2.079, 2.925], [10.101, 10.087, 1.169], [8.345, 10.568, 8.737], [9.325, 2.486, 5.599], [4.559, 8.421, 7.368], [1.491, 3.452, 3.009], [5.841, 7.737, 2.324], [0.44, 6.056, 6.386], [5.985, 6.059, 6.446], [1.128, 0.78, 5.958], [4.794, 10.003, 3.905], [3.519, 3.142, 8.31], [0.32, 8.612, 3.233], [7.514, 7.805, 4.587], [2.093, 9.859, 0.639], [2.065, 8.222, 8.857], [5.261, 3.56, 0.04], [4.569, 8.518, 10.02], [6.054, 1.128, 8.367], [6.509, 3.302, 2.221], [4.463, 10.474, 1.348], [0.558, 10.365, 8.852], [6.818, 9.898, 6.136], [1.411, 3.552, 5.711], [8.678, 7.083, 2.194], [7.186, 8.572, 10.685], [10.432, 5.305, 9.205]], "Y": [[6.471, 9.25, 8.322], [2.569, 10.08, 7.214], [2.869, 2.195, 4.513], [1.545, 1.618, 9.407], [6.203, 0.872, 2.138], [1.728, 4.633, 7.925], [9.32, 2.114, 0.695]]}}, "structure_relaxed_by_dft": {"cubic_cell_side_angstrom": 10.704, "positions_angstrom": {"Al": [[9.744, 9.611, 8.386], [9.603, 9.59, 2.879], [4.503, 6.954, 6.37], [0.246, 2.259, 6.358], [8.136, 7.175, 10.164], [2.079, 2.955, 1.379], [6.88, 4.095, 10.193], [0.797, 5.003, 4.802], [3.687, 5.47, 3.641], [6.601, 6.314, 4.873], [9.463, 3.85, 8.453], [8.778, 4.253, 5.367], [3.299, 10.173, 2.625], [4.453, 4.244, 9.327], [0.33, 5.166, 0.229], [4.416, 1.524, 7.922], [0.777, 10.131, 4.678], [1.003, 0.224, 1.618], [4.803, 3.784, 1.826], [8.13, 9.899, 0.647], [3.752, 10.074, 10.485], [3.6, 7.43, 8.689], [1.54, 7.421, 2.739], [6.192, 3.336, 4.049], [7.479, 1.347, 9.28], [7.025, 5.493, 7.694], [8.637, 1.327, 4.383], [1.782, 7.106, 5.834], [7.463, 8.13, 2.824], [8.39, 9.233, 5.557], [10.459, 3.492, 2.876], [5.654, 0.335, 5.336], [2.823, 5.707, 0.505], [4.676, 8.3, 3.476]], "Hf": [[5.43, 6.899, 0.479], [9.548, 6.839, 7.736], [8.271, 5.147, 2.329], [0.853, 8.519, 10.395]], "N": [[9.816, 4.288, 1.296], [4.007, 5.996, 9.775], [7.187, 5.738, 0.36], [7.829, 9.808, 2.459], [0.842, 1.761, 0.76], [7.481, 0.841, 0.345], [1.29, 6.791, 0.914], [4.151, 5.623, 1.812], [6.743, 1.564, 4.385], [4.438, 3.861, 4.014], [9.745, 8.035, 9.621], [7.309, 4.784, 4.314], [4.113, 0.934, 6.178], [1.938, 4.193, 10.674], [8.25, 3.036, 9.561], [8.652, 4.888, 7.088], [1.819, 0.298, 3.29], [0.231, 2.845, 8.062], [9.482, 8.638, 6.866], [2.985, 6.388, 7.055], [3.43, 0.404, 9.041], [9.906, 4.77, 4.025], [9.543, 10.382, 4.559], [2.027, 6.223, 4.134], [7.512, 7.058, 8.436]], "O": [[6.056, 4.401, 8.598], [3.106, 8.382, 2.742], [3.683, 2.387, 1.881], [1.692, 8.836, 5.602], [4.78, 6.909, 4.557], [9.372, 2.07, 2.918], [10.122, 10.057, 1.157], [8.346, 10.577, 8.722], [9.329, 2.483, 5.601], [4.557, 8.422, 7.374], [1.492, 3.454, 3.002], [5.846, 7.716, 2.337], [0.426, 6.051, 6.373], [5.968, 6.053, 6.454], [1.124, 0.773, 5.964], [4.801, 10.015, 3.897], [3.517, 3.142, 8.306], [0.336, 8.619, 3.239], [7.506, 7.813, 4.6], [2.123, 9.866, 0.673], [2.059, 8.226, 8.894], [5.245, 3.564, 0.053], [4.558, 8.518, 10.023], [6.049, 1.106, 8.362], [6.55, 3.366, 2.214], [4.49, 10.466, 1.335], [0.546, 10.354, 8.904], [6.821, 9.904, 6.126], [1.41, 3.552, 5.708], [8.668, 7.054, 2.211], [7.16, 8.549, 10.697], [10.423, 5.32, 9.207]], "Y": [[6.48, 9.259, 8.302], [2.567, 10.073, 7.217], [2.869, 2.193, 4.501], [1.556, 1.63, 9.402], [6.203, 0.885, 2.124], [1.73, 4.635, 7.917], [9.331, 2.106, 0.68]]}}, "run_times": ["melt and quench on the learned potential PET-MAD-S 1.6 (with VASP's single points, to correct its pressure), 6 runs (100 to 102 atoms): 5,158 to 8,869 s each on 4 vCPUs (AMD EPYC).", "r²SCAN+rVV10 relaxation in VASP, 6 runs (100 to 102 atoms): 303 to 722 s each on 16 vCPUs (AMD EPYC).", "r²SCAN response to a field in VASP, 4 runs (100 to 102 atoms): 1,136 to 1,434 s each on 16 vCPUs (AMD EPYC).", "r²SCAN+rVV10 force constants in VASP, 4 runs (100 to 102 atoms): 553 to 801 s each on 16 vCPUs (AMD EPYC).", "r²SCAN+rVV10 elastic constants in VASP, 6 runs (100 to 102 atoms): 709 to 1,452 s each on 16 vCPUs (AMD EPYC, Intel Xeon).", "HSE06 levels in VASP, 4 runs (100 to 102 atoms): 107 to 227 s each on 16 vCPUs (AMD EPYC, Intel Xeon).", "r²SCAN optical spectrum in VASP, 4 runs (100 to 102 atoms): 586 to 625 s each on 16 vCPUs (AMD EPYC)."]}